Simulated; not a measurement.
{"formula": "V2FeRuAs2", "space_group": "Pm", "property": "Mössbauer parameters", "of": {"nucleus": "99Ru"}, "method": {"name": "r²SCAN", "program": "dft", "known_error": "In our tests its isomer shifts missed 11 measured ones by 0.06 mm/s on average, of a range of 1.9."}, "notes": ["The parameters are for atoms at rest. Velocities are for the γ ray of 89.4 keV. The coupling is eQVzz, for the excited level's tabulated quadrupole moment Q of +231 mb (Stone, IAEA, INDC(NDS)-0833, 2021). A site's number counts its element's sites in the structure's order.", "The isomer shift is against Ru metal, from the density at the nucleus by a straight line that is fitted to the measured shifts of 11 sites. Four of those are complex ions, which we calculated in salts of our own choice. We haven't compared this nucleus's calculated couplings with measured ones.", "The remaining notes are on the crystal's structure and ground state.", "r²SCAN puts the magnetic metals Cr, Fe and Co too low in energy beside many of their compounds, so one that has been made can seem unstable, most of all where that element is among its competing phases."], "caution": "The crystal's structure or ground state is in some doubt; see the notes after the results.", "values": {"sites": {"Ru1": {"isomer_shift_mm_per_s": -0.13, "quadrupole_coupling_mm_per_s": 0.05, "Vzz_1e21_V_per_m2": 0.7, "asymmetry": 0.18, "Vzz_axis": "along its bonds to As and V"}, "Ru2": {"isomer_shift_mm_per_s": -0.13, "quadrupole_coupling_mm_per_s": 0.05, "Vzz_1e21_V_per_m2": 0.62, "asymmetry": 0.01, "Vzz_axis": "along c (along its bonds to As and V)"}, "Ru3": {"isomer_shift_mm_per_s": -0.14, "quadrupole_coupling_mm_per_s": -0.06, "Vzz_1e21_V_per_m2": -0.75, "asymmetry": 0.53, "Vzz_axis": "at 47° to its shortest bond (to V)"}, "Ru4": {"isomer_shift_mm_per_s": -0.13, "quadrupole_coupling_mm_per_s": -0.07, "Vzz_1e21_V_per_m2": -0.91, "asymmetry": 0.13, "Vzz_axis": "at 55° to its shortest bond (to V)"}}, "mean_isomer_shift_mm_per_s": -0.13}, "structure": {"cell": {"a": 6.881, "b": 3.948, "c": 13.185, "beta": 99.61}, "sites": [["V", "1a", 0, 0, 0], ["V", "1a", 0.2405, 0, 0.7501], ["V", "1a", 0.488, 0, 0.486], ["V", "1a", 0.7533, 0, 0.2479], ["V", "1b", 0.236, 0.5, 0.2465], ["V", "1b", 0.4799, 0.5, 0.9936], ["V", "1b", 0.7394, 0.5, 0.7453], ["V", "1b", 0.9894, 0.5, 0.4861], ["Fe", "1a", 0.0566, 0, 0.1856], ["Fe", "1a", 0.2993, 0, 0.9336], ["Fe", "1a", 0.8053, 0, 0.4275], ["Fe", "1b", 0.3013, 0.5, 0.4261], ["Ru", "1a", 0.5505, 0, 0.679], ["Ru", "1b", 0.0521, 0.5, 0.6812], ["Ru", "1b", 0.555, 0.5, 0.1828], ["Ru", "1b", 0.8035, 0.5, 0.9349], ["As", "1a", 0.1177, 0, 0.3682], ["As", "1a", 0.355, 0, 0.1173], ["As", "1a", 0.6023, 0, 0.8711], ["As", "1a", 0.8616, 0, 0.608], ["As", "1b", 0.1242, 0.5, 0.8733], ["As", "1b", 0.3595, 0.5, 0.6072], ["As", "1b", 0.6186, 0.5, 0.373], ["As", "1b", 0.8805, 0.5, 0.1256]], "relaxed_in": "r²SCAN", "starting_structure": "a calculated one from the Open Quantum Materials Database"}, "ground_state": {"method": "r²SCAN", "program": "dft", "energy_above_hull_meV_per_atom": 47, "magnetic_order": "none"}, "notes_on_the_results": {"notes": ["By Löwdin's projections, Ru1's d orbitals hold 7.50 electrons, and dxy + dx²−y² − (dxz + dyz)/2 − dz² is +0.05, with z along the axis of Vzz; Ru3's d orbitals hold 7.51 electrons, and dxy + dx²−y² − (dxz + dyz)/2 − dz² is +0.03, with z along the axis of Vzz; Ru4's d orbitals hold 7.50 electrons, and dxy + dx²−y² − (dxz + dyz)/2 − dz² is +0.03, with z along the axis of Vzz. These counts move charge from anions to cations, so they compare only between sites with like neighbours, and to about 0.03 electron. A positive imbalance makes Vzz more positive, but uneven p orbitals, which aren't counted, often outweigh it.", "The remaining notes are on the crystal's structure and ground state.", "In r²SCAN, a gap as narrow as this crystal's is often half the real one, or less."]}, "run_times": {"this_property": ["r²SCAN single point with electric field gradients (24 atoms, 120 k-points): 47 s on 16 vCPUs (AMD EPYC).", "r²SCAN single point (24 atoms, 120 k-points): 70 s on 16 vCPUs (AMD EPYC).", "Together these used 31 vCPU-minutes."]}}